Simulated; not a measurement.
{"film": "amorphous InGaZnO₄ of low density (5.53 g/cm³)", "defect": "one added H", "method": "Plane-wave PAW DFT in VASP 6.6.1, with the potentials In_d, Ga_d_GW, Zn, O and H, at 450 eV, in a periodic amorphous cell of about 72 metal atoms, made self-consistent at the one k-point (¼, ¼, ¼). Each run begins with a rough one in PBEsol, which in a charged cell gives a BRMIX warning, as it starts from neutral atoms. Every run is a single point at a structure that r²SCAN relaxed in our DFT code, in a cell that a learned potential had quenched. A defect's structure is a minimum from a search about one site. It needn't be the lowest there, nor its charge the stable one. The cell has one defect for about 100 O, and a uniform background cancels any charge. Its O are matched to the perfect film's by the least movement, which also names any vacant site, and a distance from the defect is from the nearest of that site and its H. r²SCAN and LAK are meta-GGAs, and HSE06 is a screened hybrid. A quadrupole coupling, as NMR sees it, is C_Q = eQV_zz/h, where V_zz is the largest principal value in size of the electric field gradient at the nucleus, with the atoms at rest and no spin. η is that tensor's asymmetry, from 0 to 1, and near 1 the sign of C_Q means little. Q is 2.85783 for ²H, −25.58 for ¹⁷O, 772 for ¹¹⁵In, 107 for ⁷¹Ga and 122 for ⁶⁷Zn, in mb (Pyykkö, Mol. Phys. 116, 1328, 2018), the last good to 8%. The cores are frozen, so their polarisation is left out. The atoms described are any H, any hydroxyl's O, the nearest metal to any H on metal and, where electrons are trapped, the nearby metal or pair of metals whose spheres gain most s electrons in r²SCAN. Beside an H, those must also match the metals that hold the electrons in our DFT code. If that leaves no O or no metal, the most changed one is added, which is that within 4 Å whose 1s level the defect moves most, up or down. In, Ga and Zn count as bonded to O within 2.65, 2.35 and 2.5 Å, and to H within 2.45, 2.2 and 2.25, and H to O within 1.3.", "film's_making": "The film is modelled by 8 cubic, periodic and stoichiometric cells of 168 atoms, with no surface and no hydrogen of their own. A learned potential cooled each from a melt, at 10 K/ps from 1,900 to 700 K, in a swollen box that it then released, which left it less dense, with wider voids. r²SCAN relaxed the cells to zero pressure, though a cube keeps a shear stress of about 1 GPa, and aged them: it put a vacancy (neutral, and +2) or a proton at each O, or a hydride beside each metal atom, relaxed, undid that and relaxed again, and kept any form that was over 0.04 eV lower with no O–O or metal–metal bond. A wider search can still find lower ones. A sputtered or ALD film isn't made so, and its structure may differ.", "known_errors": "Against PySCF's r²SCAN with all electrons in 11 small molecules, the gradients at In, Ga and Zn were on average 10 to 12% too small with the usual potentials, and 2 to 4% with semicore ones, which free the next s and p shells. With either they were about 4% too small at O, and 3% too large at H. In four cells of amorphous InGaZnO₄, semicore potentials raised In's by 10%, Ga's by 9% and Zn's by 4%. No value here is corrected for that. In five defects' cells with the usual potentials, a cutoff of 600 eV or four k-points moved an element's in r²SCAN by under 1% on average. No larger cell was tried, and no second code has repeated a film.", "lab_check": "Against seven measured couplings of Zn, Ga and O in crystalline oxides and hydroxides, r²SCAN's median miss was 20%, which misses our bar of 15%, LAK's 20% and HSE06's 18%. r²SCAN's were 20 to 26% too small at three Ga, 43% at the one Zn, and up to 17% too large at three O. With semicore potentials, which we tried afterwards, its median miss was 18%. We found none at In or H, or in a film.", "series": "Quadrupole couplings: added H atoms in amorphous InGaZnO₄ of low density (5.53 g/cm³)", "cell": {"name": "cell 5, site 152", "atoms_with_no_defect": "In24 Ga24 Zn24 O96", "side_Å": 13.09, "film's_density_g/cm³": 5.53}, "charge": "−1", "hydrogen_is": "a hydroxyl", "atoms_within_4_Å_of_the_defect_or_described_below,_by_their_numbers_in_this_cell,_xyz_in_Å": "H 168: 0.00 0.00 0.00; O 152: -0.45 -0.67 -0.57; O 142: 0.58 1.15 1.04; Zn 56: 0.46 -0.23 -2.30; Ga 32: -0.97 0.76 2.11; Ga 37: -0.55 -2.26 0.78; O 106: 1.36 -1.96 1.04; Ga 26: 0.54 2.55 -0.13; O 122: -1.01 -1.07 2.16; O 115: 0.43 1.77 -1.88; In 0: -2.68 -0.33 -0.51; In 7: 2.58 0.07 1.17; O 87: -2.41 1.18 1.04; O 107: 2.25 -0.93 -2.18; O 163: -2.28 -2.41 -0.17; Zn 60: 2.68 -2.02 -0.59; O 90: -2.71 1.08 -2.03; O 111: -1.07 3.47 -0.30; O 159: -0.78 -1.12 -3.51", "about_this_form": ["A wider search in r²SCAN has since found a lower form at this site and charge.", "Its H is bonded as at charge +1, and metals nearby trap the two further electrons. Except in Ga-rich films with no In, such forms nearly always lie over their site's form at +1 in HSE06, even with the Fermi level at the conduction edge.", "The film doesn't go back once this defect is undone, so its changes include a lasting rearrangement."], "nuclei": [{"nucleus": "²H of atom 168", "is": "a hydroxyl's H", "neighbours_(and_how_many_O_each_metal_has)": "nearest O at 0.990 and 1.66 Å; its O has Zn at 2.01 Å (4 O), Ga at 2.09 Å (5 O), In at 2.25 Å (6 O)", "C_Q_MHz": {"r²SCAN": 0.208, "LAK": 0.206, "HSE06": 0.209}, "η": {"r²SCAN": 0.05, "LAK": 0.05, "HSE06": 0.05}}, {"nucleus": "¹⁷O of atom 152", "is": "a hydroxyl's O", "neighbours_(and_how_many_O_each_metal_has)": "Zn at 2.01 Å (4 O), Ga at 2.09 Å (5 O), In at 2.25 Å (6 O); H at 0.990 Å", "from_the_defect_Å": 0.99, "in_the_perfect_film": "Zn at 2.07 Å (4 O), In at 2.09 Å (5 O), In at 2.15 Å (5 O), Zn at 2.17 Å (5 O)", "moved_from_there_Å": 3.81, "in_the_perfect_film_in_r²SCAN": {"C_Q_MHz": 4.34, "η": 0.46}, "C_Q_MHz": {"r²SCAN": -3.92, "LAK": -4.32, "HSE06": -3.94}, "η": {"r²SCAN": 0.35, "LAK": 0.27, "HSE06": 0.35}}, {"nucleus": "¹¹⁵In of atom 7", "is": "a metal with a share of the trapped electrons", "neighbours": "O at 2.07, 2.28, 2.29 and 2.37 Å; nearest metal Zn at 2.73 Å", "from_the_defect_Å": 2.83, "in_the_perfect_film": "O at 2.03, 2.09, 2.15, 2.15 and 2.27 Å; nearest metal Zn at 2.99 Å", "moved_from_there_Å": 0.53, "s_electrons_gained_in_r²SCAN": 0.15, "in_the_perfect_film_in_r²SCAN": {"C_Q_MHz": -244, "η": 0.35}, "C_Q_MHz": {"r²SCAN": -341, "LAK": -343, "HSE06": -359}, "η": {"r²SCAN": 0.23, "LAK": 0.2, "HSE06": 0.21}}], "other_atoms_within_4_Å": {"columns": "the atom (and its neighbours), its distance from the defect in Å, C_Q in MHz in the perfect film in r²SCAN, the same here in r²SCAN, LAK and HSE06, and η here in r²SCAN", "rows": ["O 142 (InGa2) 1.66 5.66 5.02 4.71 5.19 0.47", "Zn 56 (4 O) 2.36 36.0 15.2 15.6 15.8 0.64", "Ga 32 (4 O) 2.44 14.5 13.9 13.9 14.5 0.89", "Ga 37 (5 O, was 4 O) 2.46 12.7 15.0 15.1 15.5 0.62", "O 106 (In2GaZn) 2.60 2.95 4.03 3.84 4.18 0.60", "Ga 26 (4 O) 2.61 16.7 16.8 16.9 17.8 0.49", "O 122 (Ga2Zn) 2.62 4.92 5.20 4.81 5.43 0.84", "O 115 (In2GaZn) 2.62 1.83 1.94 1.82 2.02 0.03", "In 0 (6 O, was 5 O) 2.75 176 -212 -210 -220 0.86", "O 87 (In2Ga, was In3Ga) 2.88 3.57 4.24 3.89 4.47 0.18", "O 107 (GaZn2) 3.27 5.10 4.15 3.83 4.30 0.25", "O 163 (InGaZn2, was InGaZn) 3.32 4.98 -2.67 -2.57 -2.70 0.41", "Zn 60 (4 O, was 5 O) 3.41 -18.6 -18.5 -18.8 -19.2 0.66", "O 90 (In4) 3.56 -1.54 -1.48 -1.36 -1.60 0.62", "O 111 (In2GaZn) 3.64 2.33 2.71 2.56 2.86 0.73", "O 159 (InGaZn) 3.77 5.13 4.99 4.64 5.20 0.68"]}, "run_times": ["r²SCAN ground state, with core levels and field gradients, in VASP, 2 runs (168 to 169 atoms): 653 to 712 s each on 16 vCPUs (AMD EPYC, Intel Xeon).", "LAK ground state, with core levels and field gradients, in VASP (169 atoms): 1,083 s on 16 vCPUs (AMD EPYC).", "HSE06 ground state, with core levels and field gradients, in VASP (169 atoms): 3,403 s on 16 vCPUs (Intel Xeon)."]}